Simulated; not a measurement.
{"formula": "Ca2InRhO6", "space_group": "P2_1/c", "property": "surface energy and band edges", "of": {"face": "(0 1 0)", "termination": "O, with O at 0.15 Å and Ca at 0.86 Å beneath it as cut"}, "method": {"name": "r²SCAN on a slab, with HSE06 for the band edges that are marked so", "program": "dft", "known_error": "Magnets with a gap are untested, and on ten faces of other crystals ionisation energies were on average 0.8 eV too low in r²SCAN and 0.4 eV off in HSE06, and up to 1.7 and 1.1 too low."}, "notes": ["The slab was started in the crystal's magnetic order, and no other was tried at the face.", "The moments are sizes, for each element's outermost atoms, however deep those lie. Each is within a sphere whose radius is about 0.4 of its atom's shortest bond, so a change in that bond at the face changes the value by that alone.", "The cut breaks 14.1 Ca–O (2.35 to 2.62 Å), 4.7 In–O (2.18 Å) and 4.7 Rh–O (1.99 Å) bonds per nm², for the two new faces together.", "The slab's atoms weren't shaken in DFT, so any distortion that orders the orbitals at the face may have been missed. In our tests with a U on six faces whose ions have a choice of orbitals, shaking lowered two surface energies, by 12 and 23%.", "The slab is bare and stoichiometric. A learned potential (PET-OMat) chose its cut and starting positions, from which r²SCAN relaxed it, with its middle held. A reconstruction may have been missed.", "The remaining notes are on the crystal's structure and ground state.", "r²SCAN can choose the wrong magnetic order, or give one to a crystal that really has none."], "caution": "The crystal's structure or ground state is in some doubt; see the notes after the results.", "values": {"surface_energy_J_per_m2": 1.31, "ionisation_energy_eV": 5.69, "electron_affinity_eV": 5.56, "ionisation_energy_hse06_eV": 6.71, "electron_affinity_hse06_eV": 5.33, "gap_at_face_eV": 0.12, "tensile_surface_stress_averaged_over_directions_N_per_m": -0.1, "outer_atoms_move_out_from_slab_middle_A": {"O": -0.27}, "moment_within_spheres_of_topmost_atoms_μB": {"Rh": 0.79}, "their_moment_within_spheres_in_the_crystal_μB": {"Rh": 0.9}}, "structure": {"cell": {"a": 5.442, "b": 5.697, "c": 9.481, "beta": 124.3}, "sites": [["Ca", "4e", 0.2639, 0.0602, 0.7498], ["In", "2a", 0, 0, 0], ["Rh", "2d", 0.5, 0, 0.5], ["O", "4e", 0.1531, 0.045, 0.2602], ["O", "4e", 0.2625, 0.6842, 0.0491], ["O", "4e", 0.3771, 0.2102, 0.0616]], "relaxed_in": "r²SCAN", "starting_structure": "a calculated one from the Alexandria database", "slab": {"atoms": 120, "thickness_A": 17.1, "surface_cell": {"a": 7.83, "b": 10.88, "gamma": 90.7}}}, "ground_state": {"method": "r²SCAN", "program": "dft", "energy_above_hull_meV_per_atom": 45, "magnetic_order": "antiferromagnetic"}, "notes_on_the_results": {"notes": ["Another cut of this face gives 1.38 J/m².", "The remaining notes are on the crystal's structure and ground state.", "Without a U, the gap in r²SCAN of a compound with moments on an open d shell can be several times too narrow.", "The ground state leaves out spin–orbit coupling, which is strong on Rh, and can change or remove the moments, and with them the order and any gap."]}, "run_times": {"this_property": ["The learned potential PET-OMat, first guess at the structure, which DFT may not use (40 atoms): 8 s on 4 vCPUs (AMD EPYC).", "The learned potential PET-OMat, screening and relaxations of candidate slabs, 5 runs: from 2.0 min (at most 96 atoms, 1 face) to 14 min (at most 200 atoms, 8 faces) on 16 vCPUs (AMD EPYC), summing to 26 min.", "r²SCAN relaxation in a fixed cell, 10 runs (spin-polarised, cell with vacuum): from 2.6 min (80 atoms, 9 k-points, 7 steps) to 20 min (120 atoms, 20 k-points, 6 steps) on 16 vCPUs (Intel Xeon), summing to 86 min.", "r²SCAN single point, 17 runs (spin-polarised): from 58 s (40 atoms, 72 k-points) to 43 min (120 atoms, 35 k-points, cell with vacuum) on 16 vCPUs (Intel Xeon), summing to 2.0 h.", "r²SCAN single point with band energies, 6 runs (spin-polarised): from 17 s (40 atoms, 16 k-points, bands at 1 k-point) to 29 min (120 atoms, 35 k-points, bands at 17 k-points, cell with vacuum) on 16 vCPUs, summing to 71 min.", "HSE06 single point with band energies (40 atoms, 16 k-points, bands at 2 k-points, spin-polarised): 66 s on 32 vCPUs (AMD EPYC).", "HSE06 single point, 4 runs (80 atoms, spin-polarised, cell with vacuum): from 22 min to 35 min (both of those: 6 k-points) on 16 vCPUs (Intel Xeon), summing to 1.9 h.", "Together these used 112 vCPU-hours.", "These runs were for 4 cuts of its faces together."]}}